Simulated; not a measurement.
{"formula": "MoS2", "space_group": "P6_3/mmc", "property": "a dopant's or impurity's charge states, levels and formation energy", "of": {"defect": "O on S's site"}, "series": ["Guests on S's site in MoS2 (P6_3/mmc)", "O on S's site in different crystals"], "results": {"r²SCAN+rVV10": {"method": {"name": "r²SCAN+rVV10 supercell at one k-point, searched from several starting structures in PBEsol, corrected for its size, and set against HSE06's band edges, with the energies of the states that are stable or nearly so from a larger supercell of 114 atoms at four k-points", "program": "VASP 6.6.1 for the supercells and the alignment of the band edges, and our DFT code for the host's permittivities, gap in HSE06 and competing phases, with our own scripts for the search, the relaxations and the size correction", "known_error": "As it's run here, against 16 measured levels of s and p elements on a site (12 in Si or Ge), this method was 0.09 eV off on average, or 7% of the gap (34% at worst), where guessing mid-gap is 31% off. That passed our mark. It gave no value for 2 more. The tests of the method as it's run here weren't blind: the calculation, and our rules for which values count, were refined after results on those cases had been seen, though nothing was fitted to them. Formation energies were checked only for 8 interstitial 3d metals in Si, and were 0.43 eV (16%) from measured ones on average, and mostly too low.", "formation_energies": "They are VASP's, all raised by 0.09 eV, which is our DFT code's difference from it on single points at a charge of 0, each with its own elements. That is because VASP's PAW files here are lighter."}, "values": {"host_band_gap_in_HSE06_eV": 1.48, "stable_charges": [0], "transition_levels": [], "formation_energy_with_fermi_level_at_valence_band_top_eV": {"0": 0.52}, "formation_energy_with_fermi_level_in_mid_gap_eV": 0.52, "growth_for_these_energies": {"favours_the_defect": "most", "chemical_potentials_from_elements_at_0_K_eV": {"O": -1.98, "S": -0.22}, "in_equilibrium_with": ["solid MoO₂ from the Materials Project"]}}, "bader_charges": {"method": "Bader's partition of r²SCAN+rVV10's density in our DFT code, on VASP's structures and spins, in units of e. They are usually much smaller than formal charges.", "by_the_cell's_charge": {"0": {"guest": -1.05, "atom_that_it_replaces": -0.66, "nearest_neighbours": [{"element": "Mo", "count": 3, "mean_charge": 1.45, "in_the_perfect_crystal": 1.32}]}}}, "second_code": {"method": "Our DFT code repeated the stable states in r²SCAN+rVV10 as single points on VASP's structures and spins, with its own PAW files and its own energies of the elements. It then searched each for a lower electronic state, with the spin free and the atoms held. The structures, the band edges, any change in a larger supercell and any hydrogen-like estimate are taken from the first calculation, so those aren't checked.", "formation_energy_from_the_elements_in_mid_gap": {"VASP_eV": -1.32, "dft_eV": -1.23, "difference_as_percent": 6.9}, "search_by_charge": {"0": "It found no state more than 0.05 eV lower."}}}, "HSE06": {"method": {"name": "HSE06 supercell at one k-point, with the atoms relaxed from where r²SCAN+rVV10 left them after a search in PBEsol, and corrected for its size, with r²SCAN+rVV10's changes of energy in a larger supercell of 114 atoms at four k-points", "program": "Our DFT code, after the semilocal runs in VASP 6.6.1, with our own scripts for the search, the relaxations and the size correction", "known_error": "As it's run here, against 18 measured levels of s and p elements on a site (13 in Si or Ge), this method was 0.08 eV off on average, or 9% of the gap (36% at worst), and mostly too high, where guessing mid-gap is 32% off. That passed our mark. The tests of the method as it's run here weren't blind: the calculation, and our rules for which values count, were refined after results on those cases had been seen, though nothing was fitted to them."}, "values": {"host_band_gap_eV": 1.35, "stable_charges": [0], "transition_levels": []}}, "DD-RSH-CAM": {"method": {"name": "DD-RSH-CAM supercell at one k-point, with the atoms relaxed from where r²SCAN+rVV10 left them after a search in PBEsol, and corrected for its size, with r²SCAN+rVV10's changes of energy in a larger supercell of 114 atoms at four k-points", "program": "Our DFT code, after the semilocal runs in VASP 6.6.1, with our own scripts for the search, the relaxations and the size correction", "known_error": "As it's run here, against 16 measured levels of s and p elements on a site (13 in Si or Ge), this method was 0.10 eV off on average, or 10% of the gap (42% at worst), and mostly too high, where guessing mid-gap is 31% off. That passed our mark. It gave no value for 2 more. The tests of the method as it's run here weren't blind: the calculation, and our rules for which values count, were refined after results on those cases had been seen, though nothing was fitted to them."}, "values": {"host_band_gap_eV": 1.38, "stable_charges": [0], "transition_levels": []}}}, "agreement": "The functionals r²SCAN+rVV10, HSE06 and DD-RSH-CAM agree that this defect stays neutral, with no donor or acceptor level. These results aren't independent: the hybrids start from r²SCAN+rVV10's structures and spins, or from each other's, and try no other charge, and r²SCAN+rVV10 takes HSE06's band edges.", "formation_energy_from_the_elements_in_mid_gap": {"about": "The guest comes from its element at 0 K, and any atom that it replaces returns to its own, so no compound limits their chemical potentials. The Fermi level is in the middle of HSE06's gap, and each method has its own lowest charge there. The elements have r²SCAN's structures and magnetic orders in each method, but for weak moments and moves worth under 0.05 eV, and any change that r²SCAN found in a larger supercell is added in each. Unless it's noted otherwise, the r²SCAN and rev-vdW-DF2 values are VASP's, shifted by our DFT code's difference from it on single points in r²SCAN. The HSE06 value comes from the same code and supercells as its levels, with no dispersion forces. The rev-vdW-DF2 value comes from single points in VASP on r²SCAN's structures and spins, at each charge within 0.5 eV of the lowest in r²SCAN. HSE06's and rev-vdW-DF2's formation energies haven't been checked against measurements.", "r²SCAN+rVV10": {"program": "VASP, shifted towards our DFT code", "charge": 0, "energy_eV": -1.23}, "HSE06": {"program": "our DFT code", "charge": 0, "energy_eV": -0.93, "by_charge_with_fermi_level_at_valence_band_top_eV": {"0": -0.93}}, "rev-vdW-DF2": {"program": "VASP, shifted towards our DFT code", "charge": 0, "energy_eV": -1.22}, "agreement": {"on_the_sign": "they agree", "spread_eV": 0.3, "spread_as_percent_of_the_mean_size": 27}}, "explaining_quantities": {"about": "These are for the first supercell, and the charges that came out stable, except those whose energy is only an estimate. Each functional relaxes from the last one's structure, and stops once it's predicted to gain under 8 meV more (16 in r²SCAN, after its first step), so distances may be a few hundredths of an Å off its own minimum, or still the last one's. One k-point can split bonds that should be equal, by as much as 6% for a soft centre in a narrow gap, and so a splitting of that size doesn't show a real distortion. A guest's move off its site may be false too. Orbitals are Kohn–Sham ones at the supercell's one k-point, which misses the band edges, and count from that functional's own valence-band top with no correction for the cell's charge, so they aren't transition levels. The nearest atoms needn't all be bonded.", "host_band_edges_on_r²SCAN+rVV10's_structure_with_the_mean_potentials_aligned": {"r²SCAN+rVV10": {"valence_band_top_eV": 0.0, "conduction_band_bottom_eV": 1.02}, "HSE06": {"valence_band_top_eV": -0.29, "conduction_band_bottom_eV": 1.19}}, "host_static_permittivity_in_r²SCAN_principal_values": [5.8, 14.8, 14.8], "r²SCAN+rVV10": {"moments_and_shares": "within VASP's atomic spheres", "nearest_atoms_of_the_replaced_atom_Å": {"Mo": [2.4, 2.4, 2.4]}, "by_charge": {"0": {"no_atom_moved_in_this_functional": true, "nearest_atoms_Å": {"Mo": [2.07, 2.07, 2.07]}, "guest_off_its_site_Å": 0.47, "largest_move_of_a_host_atom_Å": 0.09, "the_cell's_moment_μB": 0, "highest_filled_orbital": {"eV": -0.29, "percent_on_the_guest": 2}, "lowest_empty_orbital": {"eV": 1.26, "percent_on_the_guest": 1}}}}, "HSE06": {"moments_and_shares": "Hirshfeld's and Voronoi's, in our DFT code", "nearest_atoms_of_the_replaced_atom_Å": {"Mo": [2.39, 2.39, 2.39]}, "by_charge": {"0": {"no_atom_moved_in_this_functional": true, "nearest_atoms_Å": {"Mo": [2.06, 2.06, 2.06]}, "guest_off_its_site_Å": 0.47, "largest_move_of_a_host_atom_Å": 0.09, "the_cell's_moment_μB": 0, "highest_filled_orbital": {"eV": -0.34, "percent_on_the_guest": 2}, "lowest_empty_orbital": {"eV": 1.64, "percent_on_the_guest": 1}}}}, "DD-RSH-CAM": {"moments_and_shares": "Hirshfeld's and Voronoi's, in our DFT code", "nearest_atoms_of_the_replaced_atom_Å": {"Mo": [2.39, 2.39, 2.39]}, "by_charge": {"0": {"nearest_atoms_Å": {"Mo": [2.05, 2.05, 2.05]}, "guest_off_its_site_Å": 0.48, "largest_move_of_a_host_atom_Å": 0.1, "the_cell's_moment_μB": 0, "highest_filled_orbital": {"eV": -0.32, "percent_on_the_guest": 2}, "lowest_empty_orbital": {"eV": 1.64, "percent_on_the_guest": 1}}}}}, "structure": {"host": {"relaxed_in": "r²SCAN+rVV10", "relaxed_by": "our DFT code", "cell": {"a": 3.173, "c": 12.436}, "sites": [["Mo", "2c", "1/3", "2/3", 0.25], ["S", "4f", "1/3", "2/3", 0.6249]], "starting_structure": "a measured one from the Crystallography Open Database"}, "defect_in_r²SCAN+rVV10": {"supercell_vectors_Å": [[9.52, 0.0, 0.0], [4.76, 8.244, 0.0], [0.0, 0.0, 12.436]], "the_16_nearest_atoms_from_the_guest_by_charge_Å": {"0": [["Mo", -1.53, -0.88, 1.09], ["Mo", 1.53, -0.87, 1.09], ["Mo", 0.01, 1.76, 1.09], ["S", 0.0, 0.0, 2.73], ["S", 1.57, -2.71, -0.49], ["S", -1.56, 2.71, -0.49], ["S", -1.57, -2.71, -0.49], ["S", 3.13, 0.0, -0.49], ["S", 1.56, 2.72, -0.49], ["S", -3.13, 0.0, -0.49], ["Mo", 0.01, -3.65, 1.06], ["Mo", -3.16, 1.84, 1.06], ["Mo", 3.17, 1.83, 1.06], ["S", -1.58, -0.91, -3.58], ["S", 1.59, -0.91, -3.58], ["S", 0.0, 1.83, -3.58]]}}}, "notes": {"on all the methods": ["Charges from +2 to −2 were calculated, in a supercell of 54 atoms whose images lie 9.5 Å apart. There, at one mean-value k-point, away from Γ, VASP relaxed 22 defect structures with PBEsol, and then, with r²SCAN+rVV10, the best at each charge that the defect held. A relaxation stops, often at its first step in the second functional, once it is predicted to gain under 4 meV more in the first or 8 meV in the second (16 after its first step), and that gain is counted. One that runs out of steps may have up to 50 meV left. The size correction (after Kumagai and Oba) uses a static permittivity of 5.8 to 14.8 by axis. That correction takes the crystal as uniform, and served for the search's comparisons of sites, structures and spins in PBEsol and r²SCAN+rVV10, and for relaxation energies. For the formation energies and levels it was then replaced, in each functional and supercell, by a like correction for a Gaussian charge in a stack of dielectric slabs, one for each layer, with 0.7 Å of vacuum between them and the same overall permittivities. That includes a dipole across the nearest gap between layers, whose size was matched to the far atoms' potentials. None of the tests against measurements used the slabs. Of the structures in PBEsol, 4 began from random distortions, at a charge of 0. Where PBEsol left other forms near the best there, the lowest few were relaxed in r²SCAN+rVV10 too. That stage found no clearly lower state that is counted.", "Each layer's mean position in its plane was held, since in a supercell one defect can make whole layers slide, as it couldn't in a large crystal.", "An electron that might trap itself beside it wasn't sought.", "Only the nearest neighbours are listed, so longer bonds may be left out.", "Every value leaves out spin–orbit coupling, which in r²SCAN+rVV10 hardly changes the host's gap.", "The host was relaxed with its symmetry kept. On a coarser k-mesh that both codes took, VASP's gap with the supercell's PAW files differs from our DFT code's in HSE06 by +0.013 eV (+0.9%), and in DD-RSH-CAM by +0.011 eV (+0.7%).", "DD-RSH-CAM's share of exact exchange comes from the electronic permittivity in r²SCAN, and wasn't made self-consistent. Fitted to the screening in the random-phase approximation on r²SCAN's bands, its inverse range is 1.39 Å⁻¹.", "The search can still miss a lower structure. In 91 settled defects of a random sample, twelve further random starting structures at each charge that they held lowered the least energy at some Fermi level by over 0.1 eV in 11, in r²SCAN's first supercell. The median of those falls was 0.4 eV (17% of the gap), and the largest 1.9 eV. Counting unstable charges too, 27 of 424 states fell by over 0.1 eV. This record's values include no such further random structures.", "To scale any error here, 0.1 eV is 6.8% of this crystal's gap in HSE06. The tests and other runs of ours that the methods' notes cite mostly used earlier builds of the programs."], "on r²SCAN+rVV10": ["Aligned by the mean electrostatic potential, HSE06's valence-band top lies 0.29 eV below r²SCAN+rVV10's, and its conduction-band bottom 0.17 eV above r²SCAN+rVV10's, whose gap is 1.02 eV with the supercell's settings. Unless it is said below, a deep level stays put while those edges move, so its depth changes by that edge's shift.", "With r²SCAN+rVV10, VASP also relaxed the states that are stable or nearly so in a larger supercell, of 114 atoms whose images lie 13.8 Å apart, and corrected them likewise. That changed their energies by −0.03 eV at 0. In that cell they and the perfect crystal were last relaxed with four k-points in place of one, which by itself changed their energies by up to 0.01 eV. The results include those changes, while the structures are the first cell's. Any other charge takes the change of the nearest one that was repeated. Counting from the valence-band top, the first cell alone gave no level in the gap.", "The defect is neutral at every Fermi level, with no level in the gap.", "At a charge of 0, it has 3 Mo at 2.07 Å, where S had 3 Mo at 2.40 Å, and lies 0.5 Å off the site.", "O₂ is taken as no richer than at 1000 K and 1 bar, and all else is at 0 K.", "The chemical potentials rest on energies at 0 K in r²SCAN+rVV10, by our DFT code, of the elements, the host and any competing phases, each relaxed within its symmetry and searched for lower magnetic states in small cells. Those phases were picked from lists of known and predicted crystals by earlier calculations and learned potentials' estimates, so one may have been missed. Unmeasured cells that seem to be only the host with a little of the guest weren't counted.", "The formation energy depends only on the difference between the two chemical potentials, and other pairs may give the same."], "on HSE06": ["Our DFT code then relaxed the perfect cell and one of the defect's structures in HSE06, on the same lattice but without dispersion forces. The perfect cell's atoms moved by up to 0.02 Å, which gained 0.14 eV, and the defect's structures were given the same moves beforehand. The valence-band top and the gap of 1.35 eV are HSE06's by our DFT code for the crystal's own cell, whose atoms were relaxed likewise, but on a k-mesh and with its symmetry kept. That narrowed the gap by 0.13 eV.", "At each structure's end our DFT code searched for a lower electronic state, with the net spin free. The atoms were held in that search, so it can miss a state that is lower only once they have moved. For the states that count it found none more than 0.03 eV lower.", "With r²SCAN+rVV10, VASP also relaxed the states that are stable or nearly so in a larger supercell, of 114 atoms whose images lie 13.8 Å apart, and corrected them likewise. That changed their energies by −0.03 eV at 0. In that cell they and the perfect crystal were last relaxed with four k-points in place of one, which by itself changed their energies by up to 0.01 eV. HSE06 wasn't run in that cell, and its energies at those charges are given the same changes. Any other charge takes the change of the nearest one that was repeated.", "The defect is neutral at every Fermi level, with no level found in the gap. No positive state was found to be stable in the gap. No negative state was found to be stable in the gap.", "Counting from the valence-band top, the study from r²SCAN+rVV10's energies, in HSE06's gap of 1.48 eV on r²SCAN's structure, has no level in the gap.", "At a charge of 0, it has 3 Mo at 2.06 Å, where S had 3 Mo at 2.39 Å, and lies 0.5 Å off the site.", "The defect's own relaxation in HSE06 gained 0.00 eV at 0."], "on DD-RSH-CAM": ["Our DFT code then relaxed the perfect cell and one of the defect's structures in DD-RSH-CAM, on the same lattice but without dispersion forces. The perfect cell's atoms moved by up to 0.02 Å, which gained 0.14 eV, and the defect's structures were given the same moves beforehand. The valence-band top and the gap of 1.38 eV are DD-RSH-CAM's by our DFT code for the crystal's own cell, whose atoms were relaxed likewise, but on a k-mesh and with its symmetry kept. That narrowed the gap by 0.11 eV. DD-RSH-CAM's share of exact exchange falls from 100% at short range to 8% at long range, which is the inverse of the crystal's electronic permittivity, and is half way between at 0.3 Å. Where a band edge is made of d levels whose shell isn't full, DD-RSH-CAM's gap can be far too wide: by 1 to 3 eV in the monoxides from MnO to NiO (Liu et al., 2020, J. Phys.: Condens. Matter 32, 015502). In our tests it is 0.7 eV too wide in TiO₂, whose shell is empty, and in LiCoO₂, whose cobalt has no moment, it is 6.5 eV where HSE06 gives 4.2.", "At each structure's end our DFT code searched for a lower electronic state, with the net spin free. The atoms were held in that search, so it can miss a state that is lower only once they have moved. For the states that count it found none more than 0.03 eV lower.", "With r²SCAN+rVV10, VASP also relaxed the states that are stable or nearly so in a larger supercell, of 114 atoms whose images lie 13.8 Å apart, and corrected them likewise. That changed their energies by −0.03 eV at 0. In that cell they and the perfect crystal were last relaxed with four k-points in place of one, which by itself changed their energies by up to 0.01 eV. DD-RSH-CAM wasn't run in that cell, and its energies at those charges are given the same changes. Any other charge takes the change of the nearest one that was repeated.", "The defect is neutral at every Fermi level, with no level found in the gap. No positive state was found to be stable in the gap. No negative state was found to be stable in the gap.", "Counting from the valence-band top, the study from r²SCAN+rVV10's energies, in HSE06's gap of 1.5 eV, has no level in the gap.", "At a charge of 0, it has 3 Mo at 2.05 Å, where S had 3 Mo at 2.39 Å, and lies 0.5 Å off the site.", "The defect's own relaxation in DD-RSH-CAM gained 0.01 eV at 0."]}, "run_times": ["HSE06 single point, with a search for lower states, in our DFT code (54 atoms): 591 s on 8 vCPUs (AMD EPYC).", "HSE06 relaxation, with a search for lower states, in our DFT code, 2 runs (54 atoms): 285 to 1,005 s each on 8 vCPUs (Intel Xeon).", "HSE06 band edges of the host in our DFT code, 2 runs (6 atoms): 8 to 14 s each on 16 vCPUs (AMD EPYC).", "HSE06 relaxation of the host's own cell in our DFT code (6 atoms): 13 s on 8 vCPUs (AMD EPYC).", "DD-RSH-CAM single point, with a search for lower states, in our DFT code (54 atoms): 764 s on 8 vCPUs (AMD EPYC).", "DD-RSH-CAM relaxation, with a search for lower states, in our DFT code, 2 runs (54 atoms): 509 to 712 s each on 8 vCPUs (AMD EPYC, Intel Xeon).", "DD-RSH-CAM band edges of the host in our DFT code, 2 runs (6 atoms): 14 to 20 s each on 16 vCPUs (AMD EPYC, Intel Xeon).", "DD-RSH-CAM relaxation of the host's own cell in our DFT code (6 atoms): 11 s on 8 vCPUs (AMD EPYC).", "HSE06 single point of a reference in our DFT code, 2 runs (2 to 32 atoms): 10 to 114 s each on 8 vCPUs (AMD EPYC).", "r²SCAN+rVV10 single point, with a search for lower states, in our DFT code, 2 runs (54 atoms): 77 to 174 s each on 8 vCPUs (AMD EPYC, Intel Xeon).", "r²SCAN+rVV10 single point of a reference in our DFT code, 2 runs (2 to 32 atoms): 8 to 19 s each on 8 vCPUs (AMD EPYC)."]}